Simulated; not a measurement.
{"formula": "HfTi2C", "space_group": "Cmmm", "property": "plasma frequency and Fermi velocity", "method": {"name": "r²SCAN", "program": "The DFT code and BoltzTraP2 26.3.1", "known_error": "In our tests on 28 metals, its plasma frequencies missed the measured ones by 13% in the median and were mostly too high, most of all in the magnets Fe and FeSn, at 1.7 and 2.6 times the measured."}, "notes": ["BoltzTraP2 interpolated the bands from 520 irreducible k-points. The sums over the Fermi surface are at 300 K, without spin–orbit coupling. The plasma frequency is Drude's, unscreened. All electrons are taken to have one mean free path λ, which isn't calculated. Correlations that make electrons heavier are left out."], "values": {"plasma_frequency_eV": 3.81, "rms_fermi_velocity_1e5_m_per_s": 3.46, "resistivity_times_mean_free_path_1e-16_ohm_m2": 12.8, "lowest_plasma_frequency_eV": 3.08, "highest_plasma_frequency_eV": 4.19, "resistivity_times_mean_free_path_along_best_axis_1e-16_ohm_m2": 11.1, "resistivity_times_mean_free_path_along_worst_axis_1e-16_ohm_m2": 16.1}, "structure": {"cell": {"a": 4.618, "b": 8.758, "c": 3.089}, "sites": [["Hf", "2a", 0, 0, 0], ["Ti", "4j", 0, 0.3387, 0.5], ["C", "2b", 0.5, 0, 0]], "relaxed_in": "r²SCAN", "starting_structure": "a calculated one from the Alexandria database"}, "ground_state": {"method": "r²SCAN", "program": "dft", "energy_above_hull_meV_per_atom": 77, "magnetic_order": "none"}, "notes_on_the_results": {"notes": ["The plasma frequency is 4.19 eV along b, 4.07 along c and 3.08 along a, with a root mean square of 3.81. On their own k-mesh, these sums have 0.72 states per eV and atom at the Fermi level.", "The resistivity times λ is 11.1 × 10⁻¹⁶ Ω m² along b, 12.1 along c and 16.1 along a, with a harmonic mean of 12.8."]}, "run_times": {"this_property": ["r²SCAN single point with band energies, 3 runs (4 atoms, 648 k-points): from 9 s (bands at 207 k-points) to 17 s (bands at 520 k-points) on 4 vCPUs, summing to 35 s.", "BoltzTraP2, band interpolation and Boltzmann transport, 2 runs (4 atoms): 4 s (3 bands, 207 irreducible k-points) and 4 s (4 bands, 520 irreducible k-points) on 4 vCPUs (Intel Xeon).", "Together these used 2.9 vCPU-minutes."]}}